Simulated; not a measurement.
{"formula": "CoGaCr2O6", "space_group": "R3", "property": "effective masses", "method": {"name": "r²SCAN+U without spin–orbit coupling or phonons, as the bare bands' conductivity masses, averaged over each edge's carriers at 300 K", "program": "The DFT code and BoltzTraP2 26.3.1"}, "notes": ["A carrier's mass is the harmonic mean over directions.", "The distance to the next band is the least at one k-point, among the states within 0.1 eV of the edge.", "The masses are averaged over magnetic domains.", "A density-of-states mass is that of one band with both spins which would hold as many carriers.", "The moments are held in their order, which a real crystal may have lost at 300 K. Another order, even of nearly the same energy, can halve or double a heavy mass.", "These masses can depend strongly on the U, and with the same U two codes differed by a quarter in one of our tests. Real carriers in such a crystal may hop as small polarons, which are left out.", "Coordinates of k are in the reciprocal axes of the conventional cell.", "The remaining notes are on the crystal's structure and ground state.", "In our tests on oxides, the gap in r²SCAN with a U missed measured ones by 0.5 eV on average, and was about as often too wide as too narrow.", "r²SCAN+U can choose the wrong magnetic order, or give one to a crystal that really has none."], "caution": "Some of these results are doubtful; see the notes after them.", "structure": {"cell": {"a": 4.944, "c": 13.394}, "sites": [["Co", "3a", 0, 0, 0], ["Ga", "3a", 0, 0, 0.4888], ["Cr", "3a", 0, 0, 0.1971], ["Cr", "3a", 0, 0, 0.6915], ["O", "9b", 0.0027, 0.3011, 0.0947], ["O", "9b", 0.0098, 0.6978, 0.5961]], "relaxed_in": "r²SCAN+U (U = 2.3 eV on Co and 1 eV on Cr)", "starting_structure": "a calculated one from the Alexandria database"}, "values": {"electron_mass_mₑ": 2.9, "electron_masses_by_direction_mₑ": {"in the ab plane": 3.4, "along c": 2.1}, "electron_density_of_states_mass_mₑ": 2.0, "effective_density_of_conduction_states_at_300_K_per_cm3": 7e+19, "conduction_bottom_at": "zone-boundary point k = (0, 0.5, 1)", "distance_to_the_next_conduction_band_of_its_spin_eV": 0.4, "distance_to_the_conduction_bottom_of_the_other_spin_eV": 0.32, "hole_mass_mₑ": 6.6, "hole_masses_by_direction_mₑ": {"in the ab plane": 7.3, "along c": 5.5}, "hole_density_of_states_mass_mₑ": 11, "effective_density_of_valence_states_at_300_K_per_cm3": 9e+20, "valence_top_at": "near k = (0.23, 0.09, 0.2)", "distance_to_the_next_valence_band_of_its_spin_eV": 0.03, "distance_to_the_valence_top_of_the_other_spin_eV": 0.9}, "ground_state": {"method": "r²SCAN+U", "program": "dft", "energy_above_hull_meV_per_atom": 58, "magnetic_order": "ferromagnetic"}, "notes_on_the_results": {"notes": ["The gap of these bands, 1.99 eV, is well under HSE06's, 3.51, but HSE06 can overstate the gaps of such compounds, so either may be the nearer."], "on_the_method": {"known_error": "We have no test on magnets or on bands as narrow as its holes', whose masses depend strongly on the functional and the U, and whose real carriers often hop as small polarons."}}, "run_times": {"this_property": ["r²SCAN+U single point with band energies, 6 runs (10 atoms, 448 k-points, spin-polarised): from 25 s (bands at 1 k-point) to 41 s (bands at 320 k-points) on 16 vCPUs (AMD EPYC), summing to 3.2 min.", "BoltzTraP2, band interpolation and Boltzmann transport (10 atoms, 7 bands, 661 irreducible k-points): 24 s on 4 vCPUs (AMD EPYC).", "Together these used 53 vCPU-minutes."]}}